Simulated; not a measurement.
{"formula": "Co3Pd5", "space_group": "P4/mmm", "property": "phonon spectrum", "method": {"name": "harmonic phonons by finite displacements in r²SCAN", "program": "The DFT code for the forces and phonopy 4.13 for the interpolation, with our own scripts for the force constants and sums", "known_error": "Our tests against measurement had no spectrum whose electrons changed their state."}, "notes": ["Wavevectors q are in the reciprocal axes of the conventional cell.", "The remaining notes are on the crystal's structure and ground state.", "r²SCAN puts the magnetic metals Cr, Fe and Co too low in energy beside many of their compounds, so one that has been made can seem unstable, most of all where that element is among its competing phases.", "r²SCAN can give a metal moments that are too large, or that the real one lacks, and can choose the wrong order."], "caution": "Some of these results are doubtful; see the notes after them.", "structure": {"cell": {"a": 2.688, "c": 15.078}, "sites": [["Co", "1a", 0, 0, 0], ["Co", "2h", 0.5, 0.5, 0.377], ["Pd", "1b", 0, 0, 0.5], ["Pd", "2g", 0, 0, 0.2583], ["Pd", "2h", 0.5, 0.5, 0.1193]], "relaxed_in": "r²SCAN", "starting_structure": "a calculated one from the Alexandria database"}, "values": {"has_imaginary_modes": null, "highest_frequency_cm-1": null, "mean_frequency_cm-1": null, "zero_point_energy_meV_per_atom": null, "vibrational_entropy_J_per_K_mol_atoms": null, "isochoric_heat_capacity_J_per_K_mol_atoms": null}, "ground_state": {"method": "r²SCAN", "program": "dft", "energy_above_hull_meV_per_atom": 23, "magnetic_order": "ferromagnetic"}, "notes_on_the_results": {"notes": ["The spectrum isn't settled, since shifts of the atoms by about 0.003 Å changed the energy or the moments by more than harmonic forces allow.", "So the following numbers, which the forces give all the same, don't count as values. They may be far off, and show neither that the crystal is stable nor that it would distort. They were found by frozen waves at 10 distinct wavevectors, interpolated by phonopy from a superlattice that is at least 10 Å across. The lowest mode is 267i cm⁻¹ at q = (1/4, 1/4, 1/2).", "At Γ the optical modes are at 61 (×2), 63 (×2), 98, 99, 101 (×2), 108 (×2), 159, 164 (×2), 166 (×2), 172, 173 (×2), 233, 244 and 246 cm⁻¹. The whole spectrum's top is 263 cm⁻¹.", "On the zone's boundary, where a wave doubles the cell, the lowest mode at each point is 240i cm⁻¹ at X, 231i cm⁻¹ at R, 31 cm⁻¹ at Z, 97 cm⁻¹ at M and 98 cm⁻¹ at A.", "With every imaginary mode, which is 5.2% of all, taken as a real one of the same size, the sums over the zone give a mean frequency of 159 cm⁻¹, a zero-point energy of 29.6 meV per atom, and at 298 K an entropy of 34.0 and a heat capacity of 23.6 J/(K·mol of atoms)."]}, "run_times": {"this_property": ["r²SCAN single point (8 atoms, 800 k-points, spin-polarised): 68 s on 4 vCPUs (Intel Xeon).", "r²SCAN single point, 50 runs (spin-polarised): from 1.8 min (8 atoms, 800 k-points) to 48 min (32 atoms, 200 k-points) on 16 vCPUs, summing to 14 h.", "phonopy, phonon spectrum and thermal properties from given force constants (8 atoms): 2 s on 4 vCPUs (Intel Xeon).", "Together these used 232 vCPU-hours."]}}